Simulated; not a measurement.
{"property": "hyperfine couplings of a paramagnetic defect, as ESR and ENDOR would see them", "host": "germanium", "formula": "Ge", "defect": "an interstitial Mn", "symbol": "Mn_i", "charge": 1, "spin_S": "2", "method": "Every coupling is calculated by DFT, and not measured, in the plane-wave PAW program VASP 6.6.1 (a patched build), with the tensors as in Szász, Hornos, Marsman and Gali (Phys. Rev. B 88, 075202). Each is under its method's name: the screened hybrid HSE06; DD-PBE0, an unscreened hybrid with a share of 1/ε∞ = 0.065 of exact exchange (with ε∞ from HSE06 in our DFT code); the meta-GGA r²SCAN; or the GGA PBEsol. With less exact exchange a trapped carrier tends to spread further. The cell has 216 sites, on the measured lattice (at 298 K, doi:10.1107/S0021889875010965), with one mean-value k-point, a cutoff of 400 eV and the PAW files Ge_GW and Mn_pv. The starting structure and the spin came from an earlier search over sites, shapes and spins, in r²SCAN and HSE06 in our DFT code. HSE06 relaxed it at that spin, aiming at forces under 0.05 eV/Å. Each method was then made self-consistent at that one structure and spin, from HSE06's orbitals. To show the one k-point's error, which is probably smaller in the hybrids, PBEsol was also run on a 2×2×2 Monkhorst–Pack mesh. The contact term includes VASP's perturbative term for the core's polarisation at Mn, which VASP finds with a GGA's potential in every method. It leaves out the frozen core's polarisation at Ge. No quadrupole coupling is given for Ge, as the field gradient there depends too much on the PAW file or on spin–orbit coupling. No zero-field splitting is given, since this method can't give one for spins on heavier atoms or on separate anions. The calculation is scalar-relativistic, with no spin–orbit coupling, and so has no g shift and no orbital term. It has no vibrations either. Nuclear spins, moments and abundances are from EasySpin's table, after Stone (IAEA INDC(NDS)-0658 and 0650).", "lab_check": "For transition-metal guests' own nuclei, the method missed its check against 28 measured couplings: HSE06's median error in a coupling's size was 39%, with 8 within 30%. DD-PBE0's was 39%, r²SCAN's 51% and PBEsol's 48%. Even the 16 d³ and d⁵ ions of V to Fe, which have little orbital moment, were all too small in size in HSE06, by 30 to 57%. The 5 d⁷ and d⁸ ions of Co, Ni and Cu, whose orbital term is left out, were all too large, by 15 to 216%. For nuclei other than transition-metal guests' own, the method passed its check against 73 measured couplings of 45 centres: HSE06's median error in a coupling's size was 7%, with 65 within 30%. DD-PBE0's was 7%, r²SCAN's 10% and PBEsol's 19%. HSE06's median error in 16 measured quadrupole couplings' sizes was 8%, and 58 of 71 centres had the point group of their source's model. Signs weren't checked, and many of the measured values were read from abstracts or from others' tables. Another 8 measured centres have no finished calculation.", "known_error": "In tests in HSE06 on a few centres, the largest coupling of the atom with the most spin changed by up to 7% in a cell twice as large (5 centres, in SiC, AlN, Si₃N₄ and HfO₂), by up to 3% with a higher cutoff and finer grids (9 centres), and by under 1% when relaxed further (10). In the first two of those tests, weaker couplings changed by up to 11% and 6%. All of those were at the Γ point. For five more centres in smaller cells of InGaZnO₄, In₂O₃ and ZnO, three of them at a mean-value point, the higher cutoff and finer grids changed none by over 4%. In narrower gaps the spin reaches further, and the errors are larger: for Se⁺ in Si, in PBEsol, 512 sites on a mesh changed the nearest Si's coupling by about 20%, and a weaker one by over a factor of two. Each PAW file was tested on a few small radicals or free ions, against all-electron X2C in PySCF in the same functional, with the coupling's operator by our own code. Each isotope below has VASP's error in a for the worst test with s-like spin, and for the worst with pure p or d spin, whose a comes from polarisation alone, where there was such a test. Those errors are percentages of the all-electron HSE06 value, and a positive one lies on the side away from zero. With p or d spin, much of r²SCAN's and PBEsol's difference from HSE06 in a is this error in the core's treatment, so b and the atoms' spins compare the functionals more fairly. The field gradients weren't tested in that way. Quadrupole couplings of B, Zn, Ga, Ge and In may be somewhat off. Searching 47 defects again, with three times the random moves, found a state that was over 0.1 eV lower at 5 of their 154 stable charges (3%), all in oxides.", "definitions": "Couplings are for H = S·A·I, with the state's whole spin S, and include the sign of the isotope's magnetic moment. The isotropic part a is the contact term. The axial part b is half of the dipolar principal value of largest size, so an axial tensor has a + 2b along its axis and a − b across it. At g = 2, 28.0 MHz splits a line by 1 mT. Vzz is the electric field gradient's principal value of largest size, and η is |Vxx − Vyy|/|Vzz|. In the methods other than HSE06, b and Vzz are from the principal values whose axes lie nearest to HSE06's. An atom's spin is the net spin, in electrons, of all the space that is nearer to it than to any other atom, so a vacancy's is shared among its neighbours. The parts by angular momentum are those within its PAW sphere, which misses much of a diffuse orbital and can take in some of a neighbour's. Places are in Å from the defect's middle. They and the axes are in the Cartesian frame of the primitive cell below. A small v is a vacancy.", "notes": ["Spin lies in the d shell of Mn. Except in high-spin d⁵ and octahedral d³, the missing orbital term can change its couplings by up to a factor of three, or even their sign."], "structure_in_HSE06": {"in_words": "One Mn lies between the sites, with 10 Ge at 2.46 to 2.89 Å.", "atoms_as_element_x_y_z_spin": ["Mn 0.00 0.00 0.00 3.96", "Ge 1.42 1.42 -1.42 0.00", "Ge -1.49 -1.50 -1.49 0.02", "Ge -1.49 1.49 1.50 0.02", "Ge 1.49 -1.50 1.50 0.02", "Ge -2.86 -0.03 0.03 0.01", "Ge -0.03 -0.03 2.86 0.01", "Ge -0.03 -2.86 0.03 0.01", "Ge -0.03 2.88 0.03 -0.03", "Ge 2.88 -0.04 0.04 -0.03", "Ge -0.03 -0.04 -2.89 -0.03"]}, "spin_on_all_atoms_by_element": {"HSE06": {"Ge": 0.04, "Mn": 3.96}, "DD-PBE0": {"Ge": 0.32, "Mn": 3.68}, "r²SCAN": {"Ge": 0.17, "Mn": 3.83}, "PBEsol": {"Ge": 0.46, "Mn": 3.54}, "PBEsol on the mesh": {"Ge": 0.43, "Mn": 3.58}}, "isotopes": {"⁵⁵Mn": {"I": "5/2", "γ/2π_MHz/T": 10.529, "Q_barn": 0.33, "natural_abundance_percent": 100.0, "tests_on_radicals": {"with pure d spin": {"all_electron_a_in_HSE06_MHz": -291, "VASP's_error_percent": {"HSE06": -9, "r²SCAN": 13, "PBEsol": 0}}}}, "⁷³Ge": {"I": "9/2", "γ/2π_MHz/T": -1.49, "Q_barn": -0.19, "natural_abundance_percent": 7.73, "tests_on_radicals": {"with s-like spin": {"all_electron_a_in_HSE06_MHz": -209, "VASP's_error_percent": {"HSE06": 1, "r²SCAN": -2, "PBEsol": 1}}, "with pure p spin": {"all_electron_a_in_HSE06_MHz": -60.2, "VASP's_error_percent": {"HSE06": -3, "r²SCAN": -14, "PBEsol": 0}}, "VASP's_error_in_b_in_HSE06_percent": 1}}}, "about_the_shells": "No symmetry was imposed on the runs. The approximate point group has those of the crystal's operations that keep the nearby atoms within 0.07 Å (0.2 Å in a flexible network, if its bonds match), and the main spins and their couplings within 15%, in HSE06 or on a mesh if one was run. Spins and tensors are averaged over it, since the supercell and its k-point often have less symmetry than the defect. Where they split like nuclei by more than that, the group found is too low. A shell is the nuclei of one element that lie about as far from the defect's middle and whose principal values match within about 5% of the largest, by symmetry or by chance. Its values are their mean, and its place, neighbours and axis are those of one of them. Only the defect's own atoms, those with the most spin and the most strongly coupled are given, and none that lies nearly as close to the defect's image in the next cell. The values are for one frozen structure, whose spin can be gathered on fewer atoms than ESR finds. A real centre that hops or tunnels between like distortions shows their average, and one on another of the host's sites may differ.", "approximate_point_group": "C3v", "shells": [{"nucleus": "⁵⁵Mn", "count": 1, "role": "the defect's own and the one with the most spin in HSE06", "place_Å": "0.00 0.00 0.00", "neighbours": "10 Ge at 2.46 to 2.89 Å", "spin_on_each_atom": {"HSE06": 3.957, "DD-PBE0": 3.68, "r²SCAN": 3.829, "PBEsol": 3.54, "PBEsol on the mesh": 3.575}, "spin_in_its_sphere_in_HSE06": {"s": 0.026, "p": 0.024, "d": 3.77}, "isotropic_a_MHz": {"HSE06": -109, "DD-PBE0": -87.3, "r²SCAN": -59.3, "PBEsol": -83.2, "PBEsol on the mesh": -84.2}, "core's_part_of_a_in_HSE06_MHz": -238, "axial_b_MHz": {"HSE06": -15.3, "DD-PBE0": -16.0, "r²SCAN": -13.3, "PBEsol": -11.8, "PBEsol on the mesh": -9.17}, "principal_values_in_HSE06_MHz": [-140, -94.0, -94.0], "axis_of_b_in_HSE06": "0.58 0.58 -0.58", "quadrupole_coupling_eQVzz/h_MHz": {"HSE06": -50.0, "DD-PBE0": -47.2, "r²SCAN": -42.9, "PBEsol": -33.6, "PBEsol on the mesh": -28.0}, "η_in_HSE06": 0.0}, {"nucleus": "⁷³Ge", "count": 1, "place_Å": "1.42 1.42 -1.42", "from_the_nearest_atom_with_the_most_spin_Å": 2.46, "neighbours": "4 Ge at 2.45 to 2.53 Å and 1 Mn at 2.46 Å", "spin_on_each_atom": {"HSE06": 0.002, "DD-PBE0": 0.02, "r²SCAN": 0.012, "PBEsol": 0.031, "PBEsol on the mesh": 0.037}, "spin_in_its_sphere_in_HSE06": {"s": -0.01, "d": -0.004}, "isotropic_a_MHz": {"HSE06": 8.96, "DD-PBE0": 7.53, "r²SCAN": 7.85, "PBEsol": 8.03, "PBEsol on the mesh": 7.59}, "axial_b_MHz": {"HSE06": 0.9, "DD-PBE0": 0.77, "r²SCAN": 1.01, "PBEsol": 0.75, "PBEsol on the mesh": 0.63}, "principal_values_in_HSE06_MHz": [10.8, 8.06, 8.06], "axis_of_b_in_HSE06": "0.58 0.58 -0.58"}, {"nucleus": "⁷³Ge", "count": 3, "place_Å": "-0.03 -2.86 0.03", "from_the_nearest_atom_with_the_most_spin_Å": 2.86, "neighbours": "4 Ge at 2.45 to 2.51 Å and 1 Mn at 2.86 Å", "spin_on_each_atom": {"HSE06": 0.013, "DD-PBE0": 0.026, "r²SCAN": 0.021, "PBEsol": 0.034, "PBEsol on the mesh": 0.028}, "spin_in_its_sphere_in_HSE06": {"s": 0.003, "p": 0.007}, "isotropic_a_MHz": {"HSE06": -3.06, "DD-PBE0": -3.06, "r²SCAN": -3.17, "PBEsol": -2.88, "PBEsol on the mesh": -2.21}, "axial_b_MHz": {"HSE06": -0.58, "DD-PBE0": -0.67, "r²SCAN": -0.69, "PBEsol": -0.7, "PBEsol on the mesh": -0.59}, "principal_values_in_HSE06_MHz": [-4.22, -2.67, -2.29], "axis_of_b_in_HSE06": "0.71 0.00 0.71"}, {"nucleus": "⁷³Ge", "count": 1, "place_Å": "2.84 2.83 -2.84", "from_the_nearest_atom_with_the_most_spin_Å": 4.91, "neighbours": "4 Ge at 2.45 Å", "spin_on_each_atom": {"HSE06": 0.004, "DD-PBE0": 0.003, "r²SCAN": 0.003, "PBEsol": 0.003, "PBEsol on the mesh": 0.01}, "spin_in_its_sphere_in_HSE06": {"s": -0.004, "p": 0.002, "d": 0.001}, "isotropic_a_MHz": {"PBEsol": 4.48, "PBEsol on the mesh": 0.25}, "axial_b_MHz": {"HSE06": -0.11, "DD-PBE0": -0.08, "r²SCAN": -0.11, "PBEsol": -0.1, "PBEsol on the mesh": -0.2}, "principal_values_in_HSE06_MHz": [3.94, 3.94, 3.61], "axis_of_b_in_HSE06": "0.58 0.58 -0.58"}, {"nucleus": "⁷³Ge", "count": 3, "place_Å": "1.49 -1.50 1.50", "from_the_nearest_atom_with_the_most_spin_Å": 2.59, "neighbours": "4 Ge at 2.43 to 2.51 Å and 1 Mn at 2.59 Å", "spin_on_each_atom": {"HSE06": 0.016, "DD-PBE0": 0.03, "r²SCAN": 0.023, "PBEsol": 0.041, "PBEsol on the mesh": 0.042}, "spin_in_its_sphere_in_HSE06": {"s": -0.002, "p": 0.004, "d": 0.003}, "isotropic_a_MHz": {"HSE06": 1.16, "DD-PBE0": 1.17, "r²SCAN": 0.8, "PBEsol": 1.31, "PBEsol on the mesh": 1.81}, "axial_b_MHz": {"HSE06": 0.5, "DD-PBE0": 0.53, "r²SCAN": 0.61, "PBEsol": 0.52, "PBEsol on the mesh": 0.56}, "principal_values_in_HSE06_MHz": [2.16, 0.81, 0.5], "axis_of_b_in_HSE06": "0.66 -0.53 0.53"}, {"nucleus": "⁷³Ge", "count": 3, "place_Å": "-2.91 -2.92 -2.86", "from_the_nearest_atom_with_the_most_spin_Å": 5.02, "neighbours": "4 Ge at 2.43 to 2.44 Å", "spin_on_each_atom": {"HSE06": 0.009, "DD-PBE0": 0.015, "r²SCAN": 0.015, "PBEsol": 0.019, "PBEsol on the mesh": 0.017}, "spin_in_its_sphere_in_HSE06": {"s": 0.002, "p": 0.006}, "isotropic_a_MHz": {"HSE06": -1.71, "DD-PBE0": -1.79, "r²SCAN": -2.26, "PBEsol": -1.8, "PBEsol on the mesh": -0.27}, "axial_b_MHz": {"HSE06": -0.22, "DD-PBE0": -0.29, "r²SCAN": -0.32, "PBEsol": -0.35, "PBEsol on the mesh": -0.33}, "principal_values_in_HSE06_MHz": [-2.14, -1.49, -1.49], "axis_of_b_in_HSE06": "0.59 0.59 0.55"}, {"nucleus": "⁷³Ge", "count": 3, "place_Å": "2.88 -0.04 0.04", "from_the_nearest_atom_with_the_most_spin_Å": 2.88, "neighbours": "4 Ge at 2.43 to 2.53 Å and 1 Mn at 2.88 Å", "spin_on_each_atom": {"HSE06": -0.033, "DD-PBE0": -0.014, "r²SCAN": -0.026, "PBEsol": -0.002, "PBEsol on the mesh": 0.009}, "spin_in_its_sphere_in_HSE06": {"s": 0.001, "p": -0.019, "d": 0.001}, "isotropic_a_MHz": {"HSE06": -1.38, "DD-PBE0": -1.86, "r²SCAN": -1.03, "PBEsol": -1.49, "PBEsol on the mesh": -1.99}, "axial_b_MHz": {"HSE06": 0.32, "DD-PBE0": 0.2, "r²SCAN": 0.27, "PBEsol": 0.14, "PBEsol on the mesh": 0.23}, "principal_values_in_HSE06_MHz": [-1.71, -1.69, -0.73], "axis_of_b_in_HSE06": "0.60 -0.57 0.57"}, {"nucleus": "⁷³Ge", "count": 6, "place_Å": "-0.02 5.64 2.86", "from_the_nearest_atom_with_the_most_spin_Å": 6.32, "neighbours": "4 Ge at 2.44 to 2.45 Å", "spin_on_each_atom": {"HSE06": -0.003, "DD-PBE0": -0.002, "r²SCAN": -0.003, "PBEsol": -0.002, "PBEsol on the mesh": 0.0}, "spin_in_its_sphere_in_HSE06": {"s": -0.001}, "isotropic_a_MHz": {"HSE06": 1.41, "DD-PBE0": 1.4, "r²SCAN": 1.9, "PBEsol": 1.91, "PBEsol on the mesh": 1.22}, "axial_b_MHz": {"HSE06": -0.04, "DD-PBE0": -0.05, "r²SCAN": -0.05, "PBEsol": -0.06, "PBEsol on the mesh": -0.06}, "principal_values_in_HSE06_MHz": [1.47, 1.43, 1.33]}], "agreement_between_methods": {"about": "Each is against HSE06. The overlap is 1 − Σ|s − s′|/Σ(|s| + |s′|) over all atoms, and is 1 where their spins are the same. The counts and the mean are over the shells above that have a principal value of 5 MHz or more in HSE06, and the mean is of the changes' sizes, in the principal value whose axis lies nearest to that of HSE06's largest.", "DD-PBE0": {"overlap_of_the_atoms'_spins": 0.93, "shells_with_the_same_sign_of_a": "2 of 2", "same_strongest_shell": true, "mean_change_in_the_largest_principal_value_percent": 15}, "r²SCAN": {"overlap_of_the_atoms'_spins": 0.96, "shells_with_the_same_sign_of_a": "2 of 2", "same_strongest_shell": true, "mean_change_in_the_largest_principal_value_percent": 23}, "PBEsol": {"overlap_of_the_atoms'_spins": 0.89, "shells_with_the_same_sign_of_a": "2 of 2", "same_strongest_shell": true, "mean_change_in_the_largest_principal_value_percent": 18}}, "host_crystal": {"space_group": "Fd-3m", "primitive_cell_Å": ["0.0000 2.8289 -2.8289", "-2.8285 -2.8288 0.0000", "0.0000 2.8289 2.8289"], "supercell_matrix": [[3, 6, 3], [3, 0, 3], [3, 0, -3]], "nearest_image_Å": 17}, "run_times": ["a rough start in PBEsol or PBEsol+U, an HSE06 relaxation, and the couplings in HSE06 and then in the three other methods, and in PBEsol on a mesh, in VASP (217 atoms): 43,792 s on 32 vCPUs (AMD EPYC)."]}